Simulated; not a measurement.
{"formula": "Fe2P", "space_group": "P-62m", "property": "the elastic constants, and the bulk, shear and Young's moduli", "method": {"name": "small strains, starting from the crystal as relaxed in AM05", "program": "VASP 6.6.1", "run_in": "AM05", "as_run": ["VASP strained the relaxed crystal, in AM05."], "in_general": "The cell is strained slightly along each independent direction, its atoms are relaxed, and the elastic constants are read from the stresses, in the ground state's own method and magnetic order. The moduli are Hill's means for a dense polycrystal at 0 K. They say how a perfect crystal gives at first, and nothing of when it yields or breaks. Our DFT code, VASP or ABINIT gives the forces and stresses, and our own scripts fit the constants to them. Outside our DFT code they also relax the atoms, and they correct VASP's stress for its cutoff."}, "notes": ["VASP strained the relaxed crystal, in AM05."], "structure": {"cell": {"a": 5.641, "c": 3.421}, "sites": [["Fe", "3f", 0.4003, 0, 0], ["Fe", "3g", 0.7434, 0, 0.5], ["P", "1a", 0, 0, 0], ["P", "2d", "1/3", "2/3", 0.5]], "relaxed_in": "AM05", "starting_structure": "a measured one from the Crystallography Open Database"}, "values": {"bulk_modulus_in_GPa": 239, "shear_modulus_in_GPa": 125, "Young's_modulus_in_GPa": 320}, "notes_on_the_results": {"notes": ["Elastic constants in GPa (atoms relaxed under strains of about 2%, x along a and y in the plane of a and b): C₁₁ = 391, C₁₂ = 187, C₁₃ = 150, C₃₃ = 401, C₄₄ = 152.", "A polycrystal, by Hill's mean: bulk modulus 239 GPa, shear modulus 125 GPa, Young's modulus 320 GPa, Poisson's ratio 0.28."]}, "run_times": {"this_calculation": ["The learned potential PET-OMat, finite-difference Hessian to precondition DFT's relaxation, 5 runs (18 atoms): 10 to 11 s each on 4 vCPUs (AMD EPYC), summing to 53 s.", "VASP, AM05 relaxation in a fixed cell for the elastic constants, 5 runs (18 atoms, 900 k-points, spin-polarised): from 11 min (2 steps) to 87 min (3 steps) on 32 vCPUs, summing to 3.5 h.", "Together these used 111 vCPU-hours."]}}